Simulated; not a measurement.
{"material": "HfRuSb", "space_group": "F-43m (216)", "method": "Plane-wave PAW DFT in our DFT code, on a perfect, fully ordered crystal, which may really be disordered, or stable only at another pressure or temperature. The main method, r²SCAN, relaxed it at 0 K within its space group, and searched its primitive cell for a lower electronic or magnetic state. Its Fermi surface is in r²SCAN, PBEsol, LAK (the meta-GGA of Lebeda, Aschebrock and Kümmel), HSE06 and r²SCAN with spin–orbit coupling, all from that structure and any moments, with no further search. Spin–orbit coupling is left out unless it's named. The interpolated bands were cut into sheets at a row of energies, for a thermal mean at 295 K, and Chambers's formula was summed over the electrons' semiclassical orbits on them, without magnetic breakdown. Except in any section on phonons, the scattering isn't calculated. Every state is assumed to have either the same mean free path λ or the same relaxation time, whose size then cancels from the weak-field Hall coefficient.", "definitions": "The Hall tensor R is that of E = (R B) × J, and is negative for electrons. Its mean is a third of its trace. The Hall density is 1/|eR|, from that mean, and counts the carriers only for a single round pocket. ρλ is the resistivity times an equal path, and its mean is that of the mean conductivity. The Hall mobility is the size of the mean R over the mean resistivity, so in an anisotropic metal it mixes directions. It's left out where the anisotropy is extreme, or puts it above the mobility for every choice of axes. The ballistic conductance is per area of the named plane. x lies along a, y in the plane of a and b, and z at right angles to both.", "tests": "Our tests, as shares of a Hall tensor's largest component (or of 0.5e-10 m³/C, if that is more), for assumed scattering: in the main method, finer meshes and sheets moved about 4,000 metals' tensors at 0 K by a median 0.3%, about one in 100 by over 10%, and the worst by 56%. Our own sum over the triangles stands in for the orbits where the usual sheets failed, where ρλ differs over tenfold between directions, or where the tensors at 0 and 295 K lie very far apart. In PBEsol, VASP with BoltzTraP2 repeated 131 cells of up to 8 atoms within a median 2.5% for equal paths and 5% for equal times, though a tenth were over about 20% off, and the worst 73%. The finer settings moved the mean transverse magnetoresistance at 100 T nm by a median 0.3% of itself and up to 20%, where it's over 0.001%. HSE06's k-mesh is twice as coarse as the others', and neither it nor the phonons' meshes were tested.", "lab_check": "Our Hall coefficients missed their lab check, which was fixed beforehand for equal paths. In 15 nonmagnetic compounds at room temperature, two of them silicides and none an aluminide, the main method's differed from the measured ones by a median 59%, with one sign wrong, and 5 of 14 elements' signs were wrong too. For equal times the compounds' differed by 57%, with no sign wrong. With the phonons' own scattering they differed by 39%, with no sign wrong, in the 14 that gave a value. Most of the measurements are of films or were read off figures, and three doubtful ones were left out. Other studies of three of our worst misses, which we looked for only afterwards, differ from those used by up to tenfold and lie nearer to ours, so these figures may overstate our errors up to twofold.", "doubts": ["Some of these results are doubtful; see the notes after them."], "with_the_phonons'_scattering": {"method": "The linearised Boltzmann equation was solved at 295 K, at each functional's own 0 K lattice and without spin–orbit coupling, with harmonic phonons and their couplings from density-functional perturbation theory. It leaves out thermal expansion, anharmonicity, defects and all other scattering. The mean free path is ρλ over the resistivity, averaged over three axes.", "by_method": {"r²SCAN": {"Hall_coefficient_1e-10_m3_C": 2.5, "resistivity_uohm_cm": 55.6, "mean_free_path_nm": 1.89, "Hall_mobility_cm2_V_s": 4.5, "cell_lengths_A": [6.284, 6.284, 6.284]}, "PBEsol": {"Hall_coefficient_1e-10_m3_C": 2.53, "resistivity_uohm_cm": 46.8, "mean_free_path_nm": 2.19, "Hall_mobility_cm2_V_s": 5.4, "cell_lengths_A": [6.247, 6.247, 6.247]}, "RPBE": {"Hall_coefficient_1e-10_m3_C": 2.59, "resistivity_uohm_cm": 53.3, "mean_free_path_nm": 2.02, "Hall_mobility_cm2_V_s": 4.9, "cell_lengths_A": [6.361, 6.361, 6.361]}}, "the_resistivity's_lab_check": "This method missed its lab check. At room temperature the main method differed from the measured phonon-limited resistivities of 10 compounds by a factor of 1.6 on average (7 too low). Studies of one compound can differ by 70%. It differed from 16 less certain values, most of which include defects' resistance, by a factor of 1.9 on average (15 too low)."}, "Hall_coefficient_at_295_K_for_assumed_scattering_1e-10_m3_C": {"r²SCAN": {"equal_mean_free_paths": 2.17, "equal_relaxation_times": 2.45}, "PBEsol": {"equal_mean_free_paths": 2.23, "equal_relaxation_times": 2.5}, "LAK": {"equal_mean_free_paths": 2.17, "equal_relaxation_times": 2.4}, "HSE06": {"equal_mean_free_paths": 2.12, "equal_relaxation_times": 2.37}, "r²SCAN with spin–orbit coupling": {"equal_mean_free_paths": 2.26, "equal_relaxation_times": 2.44}}, "its_mean_for_equal_paths": {"sign": "All 5 methods with a value have it positive, though they share that assumption.", "range_across_methods_1e-10_m3_C": 0.14, "as_percent_of_their_mean_size": 6.4}, "from_that_mean": {"r²SCAN": {"sign": "as of holes", "Hall_density_1e22_per_cm3": 2.87, "Hall_density_per_atom": 0.594, "Hall_mobility_for_each_nm_of_path_cm2_V_s": 2.06}, "PBEsol": {"sign": "as of holes", "Hall_density_1e22_per_cm3": 2.8, "Hall_density_per_atom": 0.579, "Hall_mobility_for_each_nm_of_path_cm2_V_s": 2.14}, "LAK": {"sign": "as of holes", "Hall_density_1e22_per_cm3": 2.88, "Hall_density_per_atom": 0.596, "Hall_mobility_for_each_nm_of_path_cm2_V_s": 2.04}, "HSE06": {"sign": "as of holes", "Hall_density_1e22_per_cm3": 2.94, "Hall_density_per_atom": 0.608, "Hall_mobility_for_each_nm_of_path_cm2_V_s": 1.98}, "r²SCAN with spin–orbit coupling": {"sign": "as of holes", "Hall_density_1e22_per_cm3": 2.76, "Hall_density_per_atom": 0.571, "Hall_mobility_for_each_nm_of_path_cm2_V_s": 2.11}}, "by_band_in_r²SCAN_for_equal_paths": {"about": "The bands near the Fermi level, upwards in energy, but for those with next to no part. Two that a screw axis sticks together on a face of the zone count as one.", "bands": [{"percent_of_the_conductivity": 3.2, "part_of_the_mean_Hall_coefficient_1e-10_m3_C": 0.283}, {"percent_of_the_conductivity": 41.4, "part_of_the_mean_Hall_coefficient_1e-10_m3_C": 1.53}, {"percent_of_the_conductivity": 55.4, "part_of_the_mean_Hall_coefficient_1e-10_m3_C": 0.36}]}, "magnetoresistance": {"about": "The rise of the resistivity in a field, in % and to no finer than 0.001, for equal paths. It depends only on the field times the path. A mean is over fields and currents along x, y and z. These values have no lab check.", "transverse_mean": {"r²SCAN": {"100 T nm": 0.5, "1000 T nm": 20.0}, "PBEsol": {"100 T nm": 0.56, "1000 T nm": 21.0}, "LAK": {"100 T nm": 0.48, "1000 T nm": 20.0}, "HSE06": {"100 T nm": 0.48, "1000 T nm": 19.0}, "r²SCAN with spin–orbit coupling": {"100 T nm": 0.52, "1000 T nm": 20.0}}, "longitudinal_mean": {"r²SCAN": {"100 T nm": 0.38, "1000 T nm": 14.0}, "PBEsol": {"100 T nm": 0.42, "1000 T nm": 15.0}, "LAK": {"100 T nm": 0.35, "1000 T nm": 14.0}, "HSE06": {"100 T nm": 0.38, "1000 T nm": 15.0}, "r²SCAN with spin–orbit coupling": {"100 T nm": 0.41, "1000 T nm": 14.0}}}, "Fermi_surface": {"r²SCAN": {"rho_lambda_1e-16_ohm_m2": 10.5, "mean_speed_1e5_m_s": 3.69, "ballistic_conductance_1e15_S_m2": {"(001)": 0.727, "(110)": 0.707, "(111)": 0.7}}, "PBEsol": {"rho_lambda_1e-16_ohm_m2": 10.4, "mean_speed_1e5_m_s": 3.5, "ballistic_conductance_1e15_S_m2": {"(001)": 0.735, "(110)": 0.715, "(111)": 0.708}}, "LAK": {"rho_lambda_1e-16_ohm_m2": 10.6, "mean_speed_1e5_m_s": 3.72, "ballistic_conductance_1e15_S_m2": {"(001)": 0.722, "(110)": 0.702, "(111)": 0.695}}, "HSE06": {"rho_lambda_1e-16_ohm_m2": 10.7, "mean_speed_1e5_m_s": 4.36, "ballistic_conductance_1e15_S_m2": {"(001)": 0.713, "(110)": 0.694, "(111)": 0.684}}, "r²SCAN with spin–orbit coupling": {"rho_lambda_1e-16_ohm_m2": 10.7, "mean_speed_1e5_m_s": 3.57, "ballistic_conductance_1e15_S_m2": {"(001)": 0.72, "(110)": 0.694, "(111)": 0.69}}}, "at_0_K": {"Hall_coefficient_1e-10_m3_C": {"r²SCAN": {"equal_mean_free_paths": 2.11, "equal_relaxation_times": 2.43}}, "largest_change_of_a_component_with_finer_meshes_and_sheets_in_r²SCAN": {"equal_mean_free_paths": {"1e-10_m3_C": 0.003, "percent_of_the_largest_component": 0.1}, "equal_relaxation_times": {"1e-10_m3_C": 0.006, "percent_of_the_largest_component": 0.2}}}, "copper_calculated_likewise": {"Hall_coefficient_at_295_K_1e-10_m3_C": {"with_the_phonons'_scattering": {"r²SCAN": -0.399, "PBEsol": -0.389, "RPBE": -0.477}, "equal_mean_free_paths": {"r²SCAN": -0.357, "PBEsol": -0.358, "LAK": -0.35, "HSE06": -0.375}, "equal_relaxation_times": {"r²SCAN": -0.452, "PBEsol": -0.453, "LAK": -0.444, "HSE06": -0.472}}, "transverse_magnetoresistance_at_100_T_nm_percent": {"r²SCAN": 0.027, "PBEsol": 0.027, "LAK": 0.027, "HSE06": 0.028}}, "structure_in_r²SCAN": {"conventional_cell": {"lengths_A": [6.2836, 6.2836, 6.2836], "angles_deg": [90.0, 90.0, 90.0]}, "primitive_vectors_A": [[0.0, 3.1418, 3.1418], [3.1418, 0.0, 3.1418], [3.1418, 3.1418, 0.0]], "fractional_sites": [["Hf", 0.0, 0.0, 0.0], ["Ru", 0.25, 0.25, 0.25], ["Sb", 0.5, 0.5, 0.5]]}, "notes_on_the_results": {"doubts": ["In HSE06 the program warned of a possible lower state, with a gap or unpaired spins, though true metals can get that warning too. None was searched for."]}, "run_times": ["r²SCAN relaxation of the crystal, with a search for lower electronic states, in our DFT code (3 atoms): 38 s on 32 vCPUs (AMD EPYC).", "r²SCAN Fermi sheets at 295 K, with their orbits in a magnetic field, in our DFT code (3 atoms): 72 s on 16 vCPUs (AMD EPYC).", "r²SCAN Fermi sheets at 0 K, with their orbits in a magnetic field, in our DFT code, 2 runs (3 atoms): 17 to 23 s each on 16 vCPUs (AMD EPYC 9755, Intel Xeon).", "PBEsol Fermi sheets at 295 K, with their orbits in a magnetic field, in our DFT code (3 atoms): 42 s on 16 vCPUs (Intel Xeon).", "LAK Fermi sheets at 295 K, with their orbits in a magnetic field, in our DFT code (3 atoms): 29 s on 16 vCPUs (AMD EPYC).", "HSE06 Fermi sheets at 295 K, with their orbits in a magnetic field, in our DFT code (3 atoms): 60 s on 16 vCPUs (Intel Xeon).", "r²SCAN with spin–orbit coupling Fermi sheets at 295 K, with their orbits in a magnetic field, in our DFT code (3 atoms): 117 s on 16 vCPUs (Intel Xeon).", "r²SCAN phonons and their Hall coefficient, in our DFT code (3 atoms): 343 s on 32 vCPUs (Intel Xeon).", "PBEsol relaxation of the crystal, with a search for lower electronic states, in our DFT code (3 atoms): 27 s on 32 vCPUs (Intel Xeon).", "PBEsol phonons and their Hall coefficient, in our DFT code (3 atoms): 177 s on 32 vCPUs (AMD EPYC).", "RPBE relaxation of the crystal, with a search for lower electronic states, in our DFT code (3 atoms): 20 s on 32 vCPUs (AMD EPYC).", "RPBE phonons and their Hall coefficient, in our DFT code (3 atoms): 197 s on 32 vCPUs (AMD EPYC)."]}